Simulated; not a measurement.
{"formula": "YbMnF5", "space_group": "C2/c", "property": "band gap", "method": {"name": "HSE06, without phonons or spin–orbit coupling", "program": "dft", "known_error": "In our tests on 44 magnetic insulators of 3d metals, HSE06 missed the measured gap, mostly an edge of absorption, by 0.7 eV on average, and was usually too wide."}, "notes": ["HSE06 can hold up moments and open a false gap in a compound that is really a metal, as many with one d electron or a mixed valence are.", "Spin–orbit coupling, which is left out, splits a partly filled f shell, and may change this gap markedly.", "Coordinates of k are in the reciprocal axes of the conventional cell.", "The remaining notes are on the crystal's structure and ground state.", "r²SCAN binds trivalent Yb too weakly, by about 0.6 eV for each Yb atom beyond its usual error, and divalent YbCl₂ by 0.4, in our tests against measurement. It also puts Yb's filled 4f levels too high, which narrows the gap of a compound of divalent Yb or closes it.", "r²SCAN+U can choose the wrong magnetic order, or give one to a crystal that really has none."], "caution": "The crystal's structure or ground state is in some doubt; see the notes after the results.", "structure": {"cell": {"a": 8.987, "b": 6.778, "c": 7.527, "beta": 113.84}, "sites": [["Yb", "4e", 0, 0.4501, 0.25], ["Mn", "4a", 0, 0, 0], ["F", "4e", 0, 0.1198, 0.25], ["F", "8f", 0.0134, 0.3171, 0.964], ["F", "8f", 0.2434, 0.0342, 0.6282]], "relaxed_in": "r²SCAN+U (U = 1.7 eV on Mn)", "starting_structure": "a guess, made by putting other elements into another crystal's structure, and relaxing or resizing it with learned potentials"}, "values": {"band_gap_eV": 2.32, "gap_type": "direct", "valence_top_at": "Γ", "conduction_bottom_at": "Γ", "least_direct_gap_eV": 2.32, "band_gap_with_spin_orbit_eV": null, "sizes_of_the_largest_moments_within_atomic_spheres_μB": {"Mn": 4.17, "Yb": 0.97}}, "ground_state": {"method": "r²SCAN+U", "program": "dft", "energy_above_hull_meV_per_atom": 41, "band_gap_eV": 0.16, "band_gap_with_spin_orbit_eV": 0.15, "magnetic_order": "ferrimagnetic", "kind_of_order_is_decided_in_this_method": false}, "notes_on_the_results": {"notes": ["Both edges belong to the majority spin.", "The conduction bands are as low at a point near k = (0.39, 0.02, 0), to within 0.01 eV.", "HSE06 with spin–orbit coupling isn't set up here for magnets. The change that the coupling makes in r²SCAN+U would leave a gap of 2.30 eV, but what it does to this partly filled shell there needn't hold in HSE06.", "The remaining notes are on the crystal's structure and ground state.", "Learned potentials relaxed some other structures of this formula and put them higher, and DFT didn't calculate them, so one may still be lower.", "The magnetic order is undecided, since the lowest states are too close to rank with confidence.", "The gap depends on the order: in r²SCAN+U and on the same k-points, another state, with opposed spins and no net moment, has a gap that is 0.06 eV wider."]}, "run_times": {"this_property": ["HSE06 single point with band energies, 2 runs (14 atoms, 45 k-points, spin-polarised): 7.8 min (bands at 5 k-points) and 22 min (bands at 10 k-points) on 16 vCPUs."]}}